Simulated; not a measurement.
{"formula": "BaSr2Mn2Si4O14", "space_group": "C2", "property": "spontaneous polarisation and its reversal", "method": {"name": "r²SCAN+U (U = 1.7 eV on Mn), with a search for a non-polar structure from which the Berry phase could be followed, at 0 K", "program": "The DFT code, with our own scripts for that search", "known_error": "The error of these figures isn't known, since our tests against measurement counted no such run."}, "notes": ["Of six far references that were found, DFT was given only the two that a learned potential, PET-OMat, chose after relaxing each itself. No value here is the potential's.", "The search can miss a real ferroelectric, as in our tests it did NaNO₂, which reverses by turning its groups.", "The remaining notes are on the crystal's structure and ground state.", "In our tests on oxides, the gap in r²SCAN with a U missed measured ones by 0.5 eV on average, and was about as often too wide as too narrow.", "r²SCAN+U can choose the wrong magnetic order, or give one to a crystal that really has none."], "caution": "Some of these results are doubtful; see the notes after them.", "values": {"spontaneous_polarisation_μC_per_cm2": null, "switching_barrier_upper_bound_meV_per_atom": null, "polar_well_depth_upper_bound_meV_per_atom": null, "ideal_switching_field_upper_bound_MV_per_cm": null}, "structure": {"cell": {"a": 14.665, "b": 7.789, "c": 5.165, "beta": 93.33}, "sites": [["Ba", "2a", 0, 0.0032, 0], ["Sr", "4c", 0.2039, 0.3246, 0.9814], ["Mn", "2a", 0, 0.53, 0], ["Mn", "2b", 0, 0.3366, 0.5], ["Si", "4c", 0.1309, 0.6532, 0.462], ["Si", "4c", 0.1742, 0.0303, 0.5141], ["O", "4c", 0.0599, 0.3533, 0.1929], ["O", "4c", 0.0621, 0.7055, 0.221], ["O", "4c", 0.0966, 0.146, 0.6347], ["O", "4c", 0.099, 0.5141, 0.6688], ["O", "4c", 0.1623, 0.8306, 0.6236], ["O", "4c", 0.184, 0.0348, 0.2088], ["O", "4c", 0.2272, 0.5886, 0.3301]], "relaxed_in": "r²SCAN+U (U = 1.7 eV on Mn)", "starting_structure": "a measured one from the Crystallography Open Database"}, "ground_state": {"method": "r²SCAN+U", "program": "dft", "energy_above_hull_meV_per_atom": 0, "magnetic_order": "ferromagnetic", "kind_of_order_is_decided_in_this_method": false}, "notes_on_the_results": {"notes": ["This run failed a check, so its figures are only in these notes, as calculated, and aren't given as values. The non-polar structure that was found is so distant that, without a firm path to it, it says little of the polar well.", "No polarisation or barrier is given. The reference is a non-polar structure halfway to the reversed crystal, but it came out with no gap, or one under 0.15 eV, which in a magnet may be a failing of the calculation. Each atom is taken straight to a nearby place of its kind in the reversed copy, so routes on which a group turns far, and most on which layers slide, aren't tried.", "Relaxed with its symmetry held, the reference has space group C222, and came out 348 meV per atom above the crystal.", "With its own axes and origin, it has a = 8.097 Å, b = 14.053 Å and c = 5.264 Å, with Ba at 2a (0, 0, 0), Sr at 4g (0, 0.2645, 0), Mn at 2b (0, 0.5, 0), Mn at 2c (0.5, 0, 0.5), Si at 8l (0.247, 0.1395, 0.5173), O at 4k (0.25, 0.25, 0.3871), O at 8l (0.094, 0.3916, 0.7085), O at 8l (0.098, 0.1444, 0.7161) and O at 8l (0.2268, 0.4306, 0.2783).", "Another reference, in space group C2/m, lies 437 meV per atom above the crystal. It gives no polarisation, since its moments aren't the crystal's.", "The reference lies so high that it says little of how firmly the crystal is polar, and no depth is given for the polar well.", "The search found only far references, which take a large shear, or a shift of over 1.2 Å for some atom or 0.56 Å as a root mean square. A real crystal may well not switch by so long a route.", "With a U this crystal's electrons have several states, which weren't searched again in the reference. That could therefore lie lower, so its energy, the well's depth and the field aren't given as values. Where a reference slides back into the crystal, it is relaxed again from a symmetric filling of the orbitals, which can leave it tens of meV per atom too high.", "The remaining notes are on the crystal's structure and ground state.", "The magnetic order is undecided, since the lowest states are too close to rank with confidence."]}, "run_times": {"this_property": ["The learned potential PET-OMat, screening of polarisation-switching paths (23 atoms, 6 paths): 43 s on 4 vCPUs (Intel Xeon).", "r²SCAN+U relaxation, 4 runs (23 atoms, spin-polarised): from 17 s (60 k-points, 2 steps) to 67 s (120 k-points, 7 steps) on 16 vCPUs (AMD EPYC), summing to 3.4 min.", "r²SCAN+U single point, 2 runs (23 atoms, spin-polarised): 24 s (120 k-points) and 62 s (288 k-points) on 16 vCPUs (AMD EPYC).", "r²SCAN+U single point with band energies, 2 runs (23 atoms, 120 k-points, spin-polarised): 31 s (bands at 35 k-points) and 53 s (bands at 115 k-points) on 16 vCPUs (AMD EPYC).", "Together these used 1.7 vCPU-hours."]}}